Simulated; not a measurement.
{"formula": "BaLaSb2Se6", "space_group": "P2_1/c", "property": "band gap under pressure", "method": {"name": "r²SCAN+rVV10, from cells of slightly less and more volume with the shape and atoms relaxed, at 0 K", "program": "dft", "known_error": "In our tests of r²SCAN on nine mostly stiff crystals without moments, the gap's dE/d ln V was on average 1.0 eV from the measured one and its dE/dP 7 meV per GPa, though a soft crystal's error per GPa can be many times that."}, "notes": ["The slopes leave out spin–orbit coupling, which can change them.", "The remaining notes are on the crystal's structure and ground state.", "Without spin–orbit coupling, a narrow gap in r²SCAN+rVV10 of a compound of Sb, Te, Hg or Tl can be too wide as well as too narrow."], "structure": {"cell": {"a": 4.397, "b": 15.309, "c": 16.874, "beta": 92.68}, "sites": [["Ba", "4e", 0.2378, 0.2101, 0.3273], ["La", "4e", 0.2046, 0.1268, 0.5929], ["Sb", "4e", 0.202, 0.6304, 0.4732], ["Sb", "4e", 0.2303, 0.5263, 0.6967], ["Se", "4e", 0.1692, 0.5337, 0.2055], ["Se", "4e", 0.1943, 0.0875, 0.9104], ["Se", "4e", 0.2465, 0.1715, 0.1281], ["Se", "4e", 0.2686, 0.7086, 0.0226], ["Se", "4e", 0.2797, 0.6734, 0.7791], ["Se", "4e", 0.3269, 0.0137, 0.4418]], "relaxed_in": "r²SCAN+rVV10", "starting_structure": "a calculated one from the Materials Project"}, "values": {"gap_slope_with_pressure_meV_per_GPa": -142, "gap_slope_with_log_volume_eV": 4.98, "least_direct_gap_slope_with_log_volume_eV": 5.8, "hydrostatic_bulk_modulus_GPa": 35.2}, "ground_state": {"method": "r²SCAN+rVV10", "program": "dft", "energy_above_hull_meV_per_atom": 0, "band_gap_eV": 0.76, "band_gap_with_spin_orbit_eV": 0.74, "magnetic_order": "none"}, "notes_on_the_results": {"notes": ["With 2% less and more volume (steps of 0.02 in ln V), and the shape and atoms relaxed, the pressure changes by +0.76 and −0.65 GPa, which is a bulk modulus of 35.2 GPa. Each 1% of volume changes a by 0.57%, b by 0.35% and c by 0.09%, and the angles too.", "The r²SCAN+rVV10 gap changes by −98 meV when squeezed and by +101 meV when stretched, so dE/d ln V is 4.98 eV and dE/dP is −141.5 meV per GPa.", "The least direct gap changes by −116 meV when squeezed and by +116 meV when stretched, so its dE/d ln V is 5.80 eV and its dE/dP is −165.0 meV per GPa."]}, "run_times": {"this_property": ["r²SCAN+rVV10 relaxation in a fixed cell, 9 runs (40 atoms, 40 k-points): from 42 s (4 steps) to 4.9 min (7 steps) on 16 vCPUs, summing to 18 min.", "r²SCAN+rVV10 single point with band energies, 3 runs (40 atoms, 24 k-points, bands at 23 k-points): 20 to 69 s each on 16 vCPUs, summing to 1.9 min.", "Together these used 5.2 vCPU-hours."]}}